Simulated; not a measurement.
{"formula": "NaBr", "space_group": "Fm-3m", "property": "sound speeds, the Debye temperature, and rough estimates of the thermal conductivity", "method": {"name": "Christoffel's equation for sound, starting from the crystal as relaxed in revTPSS", "program": "VASP 6.6.1", "run_in": "revTPSS", "by_quantity": ["Debye temperature, longitudinal speed of sound, transverse speed of sound: revTPSS, from the elastic constants"], "in_general": "The elastic constants, from strained cells in the ground state's own method, give the speeds and the Debye temperature. Cahill's model gives the conductivity of a glass, and Slack's formula a rough one for the crystal, with no scattering calculated and the anharmonicity guessed from Poisson's ratio. In our test on 51 measured crystals, with r²SCAN's elastic constants, Slack's was typically off by a factor of 2.6, either way. The ground state's own program gives the stresses. Our own scripts fit the elastic constants to them, and apply the published formulas."}, "values": {"longitudinal_sound_speed_of_a_polycrystal_in_km/s": 3.35, "shear_sound_speed_of_a_polycrystal_in_km/s": 1.95, "Debye_mean_of_the_sound_speeds_in_km/s": 2.15, "highest_sound_speed_in_any_direction_in_km/s": 3.63, "lowest_sound_speed_in_any_direction_in_km/s": 1.75, "acoustic_impedance_of_a_polycrystal_in_MRayl": 10.6, "Debye_temperature_from_the_elastic_constants_in_K": 214, "least_lattice_thermal_conductivity_at_300_K_by_Cahill's_model_in_W/(m_K)": 0.43, "lattice_thermal_conductivity_at_300_K_by_Slack's_formula_in_W/(m_K)": 4.8}, "structure": {"cell": {"a": 5.996}, "sites": [["Na", "4a", 0, 0, 0], ["Br", "4b", 0.5, 0.5, 0.5]], "relaxed_in": "revTPSS", "starting_structure": "a measured one from the Crystallography Open Database"}, "notes_on_the_results": {"notes": ["Sound, from the elastic constants by VASP's revTPSS: in a polycrystal 3.35 km/s lengthwise and 1.95 in shear, from a bulk modulus of 19.4 GPa, a shear modulus of 12.1 GPa and a density of 3.17 g/cm³. Its acoustic impedance is 10.6 MRayl.", "The three waves' speeds in km/s are 3.63, 1.75 and 1.75 along a. Over all directions they range from 1.75 to 3.63.", "Debye temperature: 214 K, from a mean speed of 2.15 km/s, which is over the single crystal's directions and weights the slowest waves most.", "Cahill's model gives 0.43 W/(m K) at 300 K for the conductivity that its lattice would have as a glass, which is roughly the least that it could have.", "Slack's formula gives 4.8 W/(m K) at 300 K, for 2 atoms in the primitive cell and a Grüneisen parameter of 1.46, which is only guessed from Poisson's ratio, 0.24. No scattering of phonons was calculated."]}, "run_times": {"this_calculation": ["The learned potential PET-OMat, finite-difference Hessian to precondition DFT's relaxation, 2 runs (2 atoms): 1 s each on 4 vCPUs (AMD EPYC).", "VASP, revTPSS relaxation in a fixed cell for the elastic constants, 2 runs (2 atoms, 7×7×7 k-mesh, 1 step): 39 to 64 s each on 4 vCPUs.", "Together these used 7.0 vCPU-minutes."]}}